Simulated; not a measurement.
{"formula": "K5HBr4", "space_group": "I4/mmm", "property": "orbital make-up of the electronic states", "method": {"name": "r²SCAN+rVV10, with Löwdin's projections of the states", "program": "our DFT code", "known_error": "In our tests on 61 crystals, our DFT code and VASP agreed within 0.05 eV on a centre and 1 point on a share nine times in ten, but another choice of orbitals often changes a share by 10 to 60% of itself, and typically moves a centre by 0.1 eV, or by 0.3 for an early metal's d and 0.7 for a metal's p."}, "notes": ["Our DFT code projects the states on free atoms' orbitals, made orthogonal by Löwdin's method, and our own script averages over energy, so counts and shares are approximate.", "A shell's centre is the mean energy of the middle 80% of its filled states, over all its element's atoms, and its marks are the means around their 10% and 90% points. Its count includes its share of the bonds, so a formally empty shell has one too.", "Energies are from the valence-band top, and states are counted down to −12 eV, or −17 for K 3p and Br 4p. A shell may have gaps between its marks, so its centre is a mean and needn't be a level. Weight in a distant band can pull a mark far out, and the centre too.", "The shares of the highest filled and the lowest empty state are means over any states that are degenerate with them. Those within 0.3 eV can differ, since a flatter band nearby can outweigh that state.", "These states are calculated without spin–orbit coupling, which would split Br 4p.", "The remaining notes are on the crystal's structure and ground state.", "The gap in r²SCAN+rVV10 is typically 20 to 30% too narrow, by our tests."], "caution": "Some of these results are doubtful; see the notes after them.", "structure": {"cell": {"a": 4.572, "c": 31.931}, "sites": [["K", "2a", 0, 0, 0], ["K", "4e", 0, 0, 0.2001], ["K", "4e", 0, 0, 0.4073], ["H", "2b", 0, 0, 0.5], ["Br", "4e", 0, 0, 0.0987], ["Br", "4e", 0, 0, 0.3027]], "relaxed_in": "r²SCAN+rVV10", "starting_structure": "a calculated one from the Alexandria database"}, "values": {"filled_shells": {"K 3p": {"electrons_per_atom": 6.0, "centre_eV": -13.01, "lower_mark_eV": -13.3, "upper_mark_eV": -12.8}, "H 1s": {"electrons_per_atom": 1.6, "centre_eV": -0.14, "lower_mark_eV": -0.4, "upper_mark_eV": 0.0}, "Br 4p": {"electrons_per_atom": 5.8, "centre_eV": -2.12, "lower_mark_eV": -2.6, "upper_mark_eV": -1.8}}, "shares_within_0.3_eV_of_the_valence_band_top_percent": {"H 1s": 82, "Br 4p": 3, "the rest": 15}, "shares_within_0.3_eV_of_the_conduction_band_bottom_percent": {"Br 4p": 2, "H 1s": 1, "the rest": 97}, "shares_of_the_highest_filled_state_percent": {"H 1s": 89, "the rest": 11}, "shares_of_the_lowest_empty_state_percent": {"Br 4p": 1, "the rest": 99}}, "ground_state": {"method": "r²SCAN+rVV10", "program": "our DFT code", "energy_above_hull_meV_per_atom": 27, "magnetic_order": "none"}, "notes_on_the_results": {"notes": ["The highest energy at which K 3p holds most of the states is −12.66 eV, and the next band begins 9.85 eV above that.", "The rest of the states lies in shells that aren't named, such as most elements' outer s, or in no orbital, as between the atoms. At the conduction-band bottom it is so large that the named shells are a poor description. Most metals' empty p shells aren't projected on, so their neighbours' counts and shares take in part of that weight."]}, "run_times": {"this_property": ["Our DFT code, r²SCAN+rVV10 single point with density of states (10 atoms, 6×6×6 k-mesh, 12×12×12 k-mesh for the density of states): 29 s on 16 vCPUs (Intel Xeon)."]}}